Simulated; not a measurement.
{"formula": "Y3GaO6", "space_group": "Cmc2_1", "property": "phonon spectrum", "method": {"name": "harmonic phonons by finite displacements in r²SCAN", "program": "The DFT code for the forces and phonopy 4.13 for the interpolation, with our own scripts for the force constants and sums", "known_error": "In our tests of r²SCAN on insulators without moments, the highest optical frequency at Γ, without any longitudinal shift, was typically 1.3% from the measured one (91 crystals) and the entropy at 298 K 1.2% (62), with nine in ten within about 6 and 4%, but one soft polar mode was 30% too low."}, "notes": ["The force constants are from frozen waves at 6 distinct wavevectors, on a superlattice that is at least 10 Å across.", "The LO–TO splitting is from Born charges and ε∞ found by perturbation theory with r²SCAN.", "The optical frequencies at Γ are without the shift of the longitudinal modes.", "The sums over the modes are given whether or not the crystal survives to each temperature, and leave out anharmonicity and thermal expansion.", "An instability between the calculated wavevectors could be missed, as could a weak one to a uniform strain.", "The Debye temperature is that of a Debye spectrum with the same mean frequency, and can lie far from the usual one, which rests on the sound waves.", "The dispersion's lines are in the reciprocal axes of the conventional cell, and run from Γ up to the wave that doubles the primitive cell. A point with * is interpolated, which is least sure for the lowest branches, and can make a real mode imaginary. At ζ = 0 the longitudinal modes have their shift for that direction.", "Wavevectors q are in the reciprocal axes of the conventional cell. After ≡ comes the shortest equivalent one.", "The remaining notes are on the crystal's structure and ground state.", "The gap in r²SCAN is typically 20 to 30% too narrow, by our tests."], "values": {"has_imaginary_modes": false, "highest_frequency_cm-1": 693, "optical_frequencies_at_gamma_cm-1": [93, 130, 140, 141, 147, 147, 154, 165, 170, 171, 172, 181, 182, 183, 203, 207, 232, 240, 248, 248, 248, 277, 292, 293, 303, 308, 317, 324, 340, 351, 352, 359, 359, 360, 365, 370, 371, 388, 399, 417, 424, 431, 433, 449, 492, 523, 557, 565, 569, 585, 589, 593, 613, 620, 640, 648, 676], "highest_longitudinal_frequency_at_gamma_cm-1": 693, "frequencies_at_zone_boundary_cm-1": {"q = (1, 0, 0) ≡ (0, 1, 0)": [72, 89, 94, 112, 117, 118, 120, 131, 131, 162, 162, 165, 177, 183, 193, 202, 203, 206, 217, 234, 238, 240, 250, 251, 255, 260, 266, 291, 297, 324, 328, 335, 343, 351, 370, 375, 376, 379, 381, 390, 396, 399, 416, 420, 444, 449, 494, 506, 515, 562, 577, 594, 602, 608, 611, 612, 624, 628, 660, 687], "q = (1/2, 1/2, 0)": [75, 81, 84, 90, 121, 136, 137, 149, 150, 158, 162, 164, 168, 168, 180, 183, 199, 206, 221, 224, 234, 247, 253, 257, 259, 285, 294, 303, 323, 324, 335, 342, 343, 350, 356, 359, 365, 368, 383, 383, 396, 403, 413, 430, 449, 449, 499, 501, 522, 560, 574, 580, 581, 602, 610, 626, 632, 635, 671, 673], "q = (0, 0, 1/2)": [85, 85, 97, 97, 114, 114, 128, 128, 143, 143, 165, 165, 181, 181, 194, 194, 210, 210, 226, 226, 241, 241, 253, 253, 275, 275, 302, 302, 308, 308, 323, 323, 348, 348, 365, 365, 368, 368, 402, 402, 420, 420, 442, 442, 451, 451, 516, 516, 518, 518, 564, 564, 573, 573, 591, 591, 660, 660, 672, 672], "q = (1, 0, 1/2)": [93, 93, 118, 118, 126, 126, 148, 148, 149, 149, 162, 162, 177, 177, 178, 178, 215, 215, 222, 222, 239, 239, 256, 256, 258, 258, 295, 295, 308, 308, 336, 336, 350, 350, 371, 371, 376, 376, 406, 406, 416, 416, 439, 439, 444, 444, 505, 505, 528, 528, 557, 557, 592, 592, 601, 601, 646, 646, 667, 667], "q = (1/2, 1/2, 1/2)": [98, 98, 115, 115, 131, 131, 138, 138, 147, 147, 154, 154, 178, 178, 196, 196, 209, 209, 216, 216, 242, 242, 250, 250, 276, 276, 299, 299, 317, 317, 340, 340, 351, 351, 360, 360, 373, 373, 393, 393, 411, 411, 438, 438, 455, 455, 512, 512, 523, 523, 560, 560, 575, 575, 608, 608, 652, 652, 666, 666]}, "dispersion_cm-1": {"(ζ, 0, 0)": {"ζ = 0": [0, 0, 0, 93, 131, 140, 141, 147, 147, 154, 165, 170, 171, 172, 182, 183, 196, 203, 207, 232, 240, 247, 248, 250, 278, 292, 293, 303, 308, 325, 333, 351, 352, 359, 359, 360, 365, 365, 371, 388, 399, 414, 417, 431, 433, 449, 491, 514, 523, 557, 565, 569, 585, 589, 613, 620, 640, 648, 667, 676], "ζ = 1/2*": [55, 58, 106, 113, 119, 125, 128, 137, 151, 158, 163, 167, 169, 180, 183, 197, 199, 205, 206, 217, 233, 239, 254, 261, 272, 274, 294, 301, 316, 332, 336, 338, 345, 349, 351, 365, 367, 372, 378, 391, 399, 405, 410, 419, 445, 457, 492, 510, 522, 564, 568, 574, 589, 597, 617, 621, 632, 634, 669, 678], "ζ = 1": [72, 89, 94, 112, 117, 118, 120, 131, 131, 162, 162, 165, 177, 183, 193, 202, 203, 206, 217, 234, 238, 240, 250, 251, 255, 260, 266, 291, 297, 324, 328, 335, 343, 351, 370, 375, 376, 379, 381, 390, 396, 399, 416, 420, 444, 449, 494, 506, 515, 562, 577, 594, 602, 608, 611, 612, 624, 628, 660, 687]}, "(0, ζ, 0)": {"ζ = 0": [0, 0, 0, 93, 130, 140, 141, 147, 149, 154, 165, 170, 171, 173, 181, 183, 183, 207, 212, 232, 242, 247, 247, 248, 277, 292, 293, 303, 308, 317, 340, 346, 352, 359, 359, 360, 365, 370, 371, 388, 399, 417, 424, 427, 431, 446, 492, 504, 525, 557, 565, 585, 588, 593, 613, 620, 634, 648, 654, 679], "ζ = 1/2*": [45, 51, 95, 99, 119, 128, 129, 138, 144, 149, 161, 166, 175, 178, 189, 189, 203, 207, 212, 231, 239, 242, 246, 258, 268, 275, 282, 295, 309, 316, 333, 337, 348, 354, 366, 366, 370, 372, 376, 393, 401, 402, 408, 431, 444, 447, 499, 499, 517, 562, 571, 587, 596, 598, 613, 617, 628, 642, 657, 683], "ζ = 1": [72, 89, 94, 112, 117, 118, 120, 131, 131, 162, 162, 165, 177, 183, 193, 202, 203, 206, 217, 234, 238, 240, 250, 251, 255, 260, 266, 291, 297, 324, 328, 335, 343, 351, 370, 375, 376, 379, 381, 390, 396, 399, 416, 420, 444, 449, 494, 506, 515, 562, 577, 594, 602, 608, 611, 612, 624, 628, 660, 687]}, "(0, 0, ζ)": {"ζ = 0": [0, 0, 0, 93, 130, 140, 141, 147, 150, 154, 165, 170, 171, 172, 181, 182, 200, 203, 207, 232, 240, 247, 247, 248, 277, 292, 294, 303, 313, 317, 325, 340, 351, 352, 359, 360, 363, 370, 371, 388, 395, 408, 424, 431, 433, 449, 492, 523, 537, 563, 565, 569, 585, 589, 593, 613, 640, 647, 676, 693], "ζ = 1/4*": [47, 51, 95, 113, 121, 128, 131, 134, 145, 150, 151, 164, 169, 175, 176, 194, 206, 213, 222, 228, 249, 250, 251, 255, 266, 280, 291, 305, 316, 319, 320, 341, 341, 355, 359, 361, 363, 371, 386, 396, 402, 426, 432, 433, 433, 451, 492, 517, 530, 554, 561, 570, 579, 579, 590, 604, 650, 651, 672, 687], "ζ = 1/2": [85, 85, 97, 97, 114, 114, 128, 128, 143, 143, 165, 165, 181, 181, 194, 194, 210, 210, 226, 226, 241, 241, 253, 253, 275, 275, 302, 302, 308, 308, 323, 323, 348, 348, 365, 365, 368, 368, 402, 402, 420, 420, 442, 442, 451, 451, 516, 516, 518, 518, 564, 564, 573, 573, 591, 591, 660, 660, 672, 672]}}, "density_of_states": {"bin_width_cm-1": 40, "percent_of_modes": [0, 1, 6, 10, 9, 7, 9, 5, 9, 9, 6, 3, 4, 3, 6, 4, 5, 0]}, "mean_frequency_cm-1": 338, "mean_frequency_by_element_cm-1": {"Y": 194, "Ga": 252, "O": 424}, "debye_temperature_of_the_mean_frequency_K": 648, "widest_gap_cm-1": 31, "branch_groups": [{"branches": 46, "range_cm-1": [0, 460], "kinetic_energy_percent": {"O": 50, "Y": 38, "Ga": 11}}, {"branches": 14, "range_cm-1": [491, 693], "kinetic_energy_percent": {"O": 92}}], "zero_point_energy_meV_per_atom": 62.8, "vibrational_free_energy_meV_per_atom": {"50 K": 63, "100 K": 61, "200 K": 53, "298 K": 36, "600 K": -50, "1000 K": -222}, "vibrational_entropy_J_per_K_mol_atoms": {"50 K": 0.9, "100 K": 4.3, "200 K": 12.4, "298 K": 19.5, "600 K": 34.7, "1000 K": 46.9}, "isochoric_heat_capacity_J_per_K_mol_atoms": {"50 K": 2.4, "100 K": 7.8, "200 K": 15.7, "298 K": 19.6, "600 K": 23.4, "1000 K": 24.3}, "isochoric_specific_heat_at_298_K_J_per_g_K": 0.454, "mean_on_site_force_constant_N_per_m": {"Y": 239, "Ga": 366, "O": 189}, "rms_displacement_along_one_axis_at_298_K_Å": {"Y": 0.065, "Ga": 0.067, "O": 0.077}, "rms_displacement_along_one_axis_at_0_K_Å": {"Y": 0.034, "Ga": 0.037, "O": 0.055}, "rms_displacement_by_axis_at_298_K_Å": {"Y": {"a": 0.064, "b": 0.066, "c": 0.063}, "Ga": {"a": 0.074, "b": 0.067, "c": 0.058}, "O": {"a": 0.079, "b": 0.076, "c": 0.074}}}, "structure": {"cell": {"a": 8.845, "b": 11.095, "c": 5.403}, "sites": [["Y", "4a", 0, 0.1023, 0], ["Y", "8b", 0.1933, 0.3946, 0.0466], ["Ga", "4a", 0, 0.3068, 0.5785], ["O", "4a", 0, 0.2849, 0.2419], ["O", "4a", 0, 0.4601, 0.7219], ["O", "8b", 0.1575, 0.2361, 0.7564], ["O", "8b", 0.1604, 0.0166, 0.2742]], "relaxed_in": "r²SCAN", "starting_structure": "a calculated one from the Materials Project"}, "ground_state": {"method": "r²SCAN", "program": "dft", "energy_above_hull_meV_per_atom": 1, "magnetic_order": "none"}, "notes_on_the_results": {"notes": ["The zone's boundary is listed only where a wave doubles the cell. The softest mode there has 60% of its kinetic energy on Y, 23% on Ga and 17% on O."]}, "run_times": {"this_property": ["r²SCAN single point (20 atoms, 64 k-points): 26 s on 4 vCPUs (AMD EPYC).", "r²SCAN single point, 145 runs: from 7 s (20 atoms, 64 k-points) to 46 s (40 atoms, 32 k-points) on 16 vCPUs, summing to 46 min.", "r²SCAN DFPT permittivity and Born charges with their ground state (20 atoms, 48 k-points, further k-points of its own for the field's response): 30 s on 4 vCPUs (AMD EPYC).", "phonopy, phonon spectrum and thermal properties from given force constants (20 atoms): 7 s on 4 vCPUs (AMD EPYC).", "phonopy, phonon density of states from given force constants (20 atoms): 2 s on 4 vCPUs (AMD EPYC).", "phonopy, phonon dispersion from given force constants (20 atoms): 2 s on 4 vCPUs (AMD EPYC).", "Together these used 12 vCPU-hours."]}}